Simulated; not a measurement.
{"material": "amorphous Si₆₇Al₃₃ oxide", "family": "silicate glasses and oxynitrides", "design": {"base": "Si", "second": "Al", "second_percent": 33, "third": null, "third_percent": 0, "fourth": null, "fourth_percent": 0, "nitrogen": 0}, "nominal_atomic_percent": {"Al": 11.64, "O": 64.73, "Si": 23.63}, "method": "The learned potential PET-MAD-S 1.6 cooled 6 melts of about 102 atoms (starting temperature 3900 to 4500 K) at 87 to 98 K/ps, with its pressure corrected to DFT's, to 45% of their starting temperature, and then to 300 K in a few ps. r²SCAN+rVV10 then relaxed each glass's atoms and volume at 0 K. Springs kept the hot anions from pairing. So fast a quench leaves more disorder than a real glass has, and the composition may really crystallise or unmix. VASP then calculated the cells in r²SCAN+rVV10 at one k-point, without spin. A cell counts as relaxed if no force is over 0.15 eV/Å. A learned potential proposes how the ions follow a strain or a field, and directions in which it slides are pinned. That can leave one cell's modulus a fifth too high. The moduli are Voigt's averages, an upper bound. Neighbours are counted within 1.32 times the cation's usual distance to its three nearest anions, and their means are over the cations. The mean bond length averages each kind of bond's median. The formation energy is from the elements' crystals and molecules, whose runs had their own cutoff and k-meshes, with no correction. The electrons' responses are plain r²SCAN's. The spectrum is of independent electrons on a finer mesh, with the empty bands raised by HSE06's shift. Tauc's line is fitted where α is 30,000 to 200,000 per cm, and no gap is given where it ends well below the cells' lowest transitions. The index is at 633 nm, from ε∞ in a finite field, with that spectrum's dispersion.", "check_against_measurements": {"summary": "Against measurements on dense films and bulk glasses of oxides and oxynitrides, this method's mean error, and its root-mean-square error in a change, were: density 1% low and 5% (45 cases); Young's modulus 18% low and 21% (29 cases); index 1% high and 3% (34 cases); dielectric constant κ 3% low and 37% (76 cases); Tauc gap 13% low and 23% (31 cases, and 1 with no value). Over amorphous materials of all sorts, they were 1% high and 2% for 50 bond lengths, and 1% high and 13% for 53 coordination numbers. No formation energy or thermal conductivity was compared.", "properties": {"density": {"bar": "met", "least_change_taken_as_resolved": "12%"}, "Young's modulus": {"bar": "missed, with an error in a change of 21% (23% among films), against a bar of 11% and 64% for predicting no change", "least_change_taken_as_resolved": "26%"}, "refractive index": {"bar": "missed, with an error in a change of 4.1% among films, against a bar of 3.5% and 19% for predicting no change", "least_change_taken_as_resolved": "7%"}, "dielectric constant κ": {"bar": "missed, with an error in a change of 37% (45% among films), against a bar of 15% and 90% for predicting no change", "least_change_taken_as_resolved": "57%"}, "Tauc gap": {"bar": "missed, with an error in a change of 23%, against a bar of 9% and 39% for predicting no change", "least_change_taken_as_resolved": "26%"}, "mean bond length": {"bar": "missed, with an error in a change of 2.7% among films, against a bar of 2% and 22% for predicting no change", "least_change_taken_as_resolved": "4%"}, "mean coordination number": {"bar": "missed, with an error in a change of 13% (15% among films), against a bar of 10% and 69% for predicting no change", "least_change_taken_as_resolved": "17%"}}}, "density_g_per_cm3": {"mean": 2.305, "standard_error": 0.038, "cells": 6}, "youngs_modulus_gpa": {"mean": 81.234, "standard_error": 2.69, "cells": 6}, "refractive_index": {"mean": 1.495, "standard_error": 0.013, "cells": 4}, "static_dielectric_constant": {"mean": 4.535, "standard_error": 0.193, "cells": 4}, "tauc_gap_ev": {"mean": 6.543, "standard_error": 0.11, "cells": 4}, "mean_coordination": {"mean": 4.042, "standard_error": 0.016, "cells": 6}, "mean_bond_length_angstrom": {"mean": 1.667, "standard_error": 0.003, "cells": 6}, "formation_energy_ev_per_atom": {"mean": -2.998, "standard_error": 0.01, "cells": 6}, "reuss_lower_bound_on_youngs_modulus_gpa": 74.584, "neighbours": {"Al": {"O": {"number": 4.125, "median_distance_angstrom": 1.761}}, "O": {"Al": {"number": 0.75, "median_distance_angstrom": 1.761}, "Si": {"number": 1.455, "median_distance_angstrom": 1.618}}, "Si": {"O": {"number": 4.0, "median_distance_angstrom": 1.618}}}, "spectrum": {"note": "Near and below the gap it includes the defect states that so fast a quench leaves.", "photon_energy_ev": [5.5, 6.0, 6.5, 7.0, 7.5, 8.0, 8.5, 9.0, 9.5], "epsilon_2": [0.0, 0.007, 0.022, 0.061, 0.121, 0.236, 0.382, 0.555, 0.742]}, "notes_on_the_results": {"remarks": ["HSE06's highest filled and lowest empty levels at Γ, which may be a defect's, lie 5.75, 5.96, 5.64, 5.83 eV apart in the cells. It puts the six levels on each side of the gap 1.13 eV further apart, on average, than r²SCAN does.", "Tauc's line is fitted to the cells' mean r²SCAN spectrum of independent electrons, raised by that much, where α is 30,000 to 200,000 cm⁻¹. α first reaches 10,000 cm⁻¹ at 6.90 eV and 100,000 cm⁻¹ at 8.60 eV.", "The cells' own indices are 1.529, 1.505, 1.474, 1.473, and those cells' mean density is 2.323 g/cm³."]}, "run_times": ["melt and quench on the learned potential PET-MAD-S 1.6 (with VASP's single points, to correct its pressure), 5 runs (102 atoms): 2,657 to 6,260 s each on 4 vCPUs (AMD EPYC, Intel Xeon).", "r²SCAN+rVV10 relaxation in VASP, 6 runs (102 atoms): 228 to 1,161 s each on 16 vCPUs (AMD EPYC, Intel Xeon).", "r²SCAN response to a field in VASP, 4 runs (102 atoms): 692 to 1,538 s each on 16 vCPUs (AMD EPYC, Intel Xeon).", "r²SCAN+rVV10 force constants in VASP, 4 runs (102 atoms): 444 to 593 s each on 16 vCPUs (AMD EPYC, Intel Xeon).", "r²SCAN+rVV10 elastic constants in VASP, 6 runs (102 atoms): 639 to 1,081 s each on 16 vCPUs (AMD EPYC, Intel Xeon).", "HSE06 levels in VASP, 4 runs (102 atoms): 137 to 164 s each on 16 vCPUs (AMD EPYC).", "r²SCAN optical spectrum in VASP, 4 runs (102 atoms): 389 to 730 s each on 16 vCPUs (AMD EPYC).", "r²SCAN response to a field in VASP (again, by damped steps, as the Born charges had missed their sum rule), 2 runs (102 atoms): 1,189 to 1,974 s each on 16 vCPUs (AMD EPYC, Intel Xeon).", "melt and quench on the learned potential PET-MAD-S 1.6 (102 atoms): 4,333 s on 4 vCPUs (AMD EPYC)."]}